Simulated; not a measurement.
{"formula": "Na4Np3ZrS8", "space_group": "R-3m", "property": "orbital make-up of the electronic states", "method": {"name": "r²SCAN, with Löwdin's projections of the states", "program": "our DFT code", "known_error": "In our tests on 61 crystals, our DFT code and VASP agreed within 0.05 eV on a centre and 1 point on a share nine times in ten, but another choice of orbitals often changes a share by 10 to 60% of itself, and typically moves a centre by 0.1 eV, or by 0.3 for an early metal's d and 0.7 for a metal's p."}, "notes": ["Our DFT code projects the states on free atoms' orbitals, made orthogonal by Löwdin's method, and our own script averages over energy, so counts and shares are approximate.", "A shell's centre is the mean energy of the middle 80% of its filled states, over all its element's atoms, and its marks are the means around their 10% and 90% points. Its count includes its share of the bonds, so a formally empty shell has one too.", "Energies are from the Fermi level, and states are counted down to −12 eV, or −17 for Np 6d, Zr 4d and S 3p. A shell may have gaps between its marks, so its centre is a mean and needn't be a level. Weight in a distant band can pull a mark far out, and the centre too.", "In reality the 5f states of Np are much changed by spin–orbit coupling and by correlation, which are left out, so their figures are only a rough guide.", "Densities of states are of both spins, and are converged to about 5%, except beside narrow peaks and in dips. Those at the Fermi level are averaged over about 0.1 eV, so beside a steep edge they take in its tail.", "The rest of the states lies in shells that aren't named, such as most elements' outer s, or in no orbital, as between the atoms. Most metals' empty p shells aren't projected on, so their neighbours' counts and shares take in part of that weight.", "The d shell of Np is wide enough to take in part of the neighbours' states, so its weight in the filled states and at the Fermi level can be too high.", "The remaining notes are on the crystal's structure and ground state.", "A partly filled 5f shell has several states in r²SCAN, and a calculation can end in one that is up to 0.1 eV per atom above the lowest, with another gap and another ranking of the magnetic orders. In our tests, r²SCAN's volumes for metals with moments on uranium, plutonium or americium ran from 6% too small to 15% too large.", "The ground state's moments on neptunium are the spins alone, without the orbital moments that spin–orbit coupling brings. The real moments on neptunium, and their order, may be quite different, and in many such metals they vanish.", "DFT can miss strong correlation in the 5f bands of neptunium, so the real states at the Fermi level may be quite different.", "r²SCAN can give a metal moments that are too large, or that the real one lacks, and can choose the wrong order."], "caution": "The crystal's structure or ground state is in some doubt; see the notes after the results.", "structure": {"cell": {"a": 7.99, "c": 19.908}, "sites": [["Na", "3a", 0, 0, 0], ["Na", "9e", 0.5, 0, 0], ["Np", "9d", 0.5, 0, 0.5], ["Zr", "3b", 0, 0, 0.5], ["S", "6c", 0, 0, 0.2457], ["S", "18h", 0.158, 0.842, 0.5762]], "relaxed_in": "r²SCAN", "starting_structure": "a calculated one from the Alexandria database"}, "values": {"filled_shells": {"Np 6d": {"electrons_per_atom": 2.0, "centre_eV": null, "lower_mark_eV": null, "upper_mark_eV": -2.3}, "Np 5f": {"electrons_per_atom": 4.2, "centre_eV": -1.33, "lower_mark_eV": -2.9, "upper_mark_eV": -0.9}, "Zr 4d": {"electrons_per_atom": 2.7, "centre_eV": null, "lower_mark_eV": null, "upper_mark_eV": -0.3}, "S 3p": {"electrons_per_atom": 4.8, "centre_eV": -4.14, "lower_mark_eV": -5.3, "upper_mark_eV": -3.2}}, "states_at_the_fermi_level_per_eV_per_atom": 0.17, "mean_states_per_eV_per_atom_in_ranges_from_the_fermi_level": {"−1.5 to 0 eV": 0.52, "−0.3 to 0 eV": 0.18, "0 to 0.3 eV": 0.18, "0 to 1.5 eV": 0.79}, "shares_at_the_fermi_level_percent": {"Zr 4d": 40, "Np 6d": 22, "Np 5f": 17, "S 3p": 13, "the rest": 7}, "states_at_the_fermi_level_per_eV_per_atom_of_its_element": {"Np 6d": 0.2, "Np 5f": 0.16, "Zr 4d": 1.09, "S 3p": 0.044}}, "ground_state": {"method": "r²SCAN", "program": "our DFT code", "energy_above_hull_meV_per_atom": 23, "magnetic_order": "antiferromagnetic", "kind_of_order_is_decided_in_this_method": false}, "notes_on_the_results": {"notes": ["Part of Np 6d lies far down, among the s bands, which pull its lower mark down to −13.8 eV, and can pull its centre too, which comes out at −5.64 eV, so neither is given as a value.", "Part of Zr 4d lies far down, among the s bands, which pull its lower mark down to −9.5 eV, and can pull its centre too, which comes out at −3.94 eV, so neither is given as a value.", "Within 1.5 eV of the Fermi level the density of states, per eV and atom and averaged over about 0.1 eV, is highest (1.62) at +0.75 eV. It stays above half of that from +0.53 to +1.08 eV. Within 1.5 eV of the Fermi level it is lowest (0.009) at −0.55 eV.", "The remaining notes are on the crystal's structure and ground state.", "The magnetic order is undecided, since the lowest states are too close to rank with confidence.", "The Zr ions lie on a symmetry axis and, by a rough count from the net moment, may have their d level partly filled, and no run started from a Jahn–Teller distortion that alternates from ion to ion. So r²SCAN could have missed a gap that needs such a distortion, or an order of the orbitals or charges."]}, "run_times": {"this_property": ["Our DFT code, r²SCAN single point with density of states (32 atoms, 5×5×5 k-mesh, 10×10×10 k-mesh for the density of states, spin-polarised): 16 min on 16 vCPUs (Intel Xeon)."]}}